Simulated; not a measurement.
{"material": "amorphous SiO₂/largely crystalline HfO₂ with an oxide layer of 50% La and 50% Nb, at 10.9×10¹⁴ cations/cm²", "family": "thinner and thicker dipole layers between amorphous silica and largely crystalline hafnia", "design": {"dopant": "La", "codopant": "Nb", "share": 50, "cations": 12}, "added_cations_1e14_per_cm2": {"La": 5.44, "Nb": 5.44}, "method": "Learned potentials made this structure. NEP89 quenched the two films, and PET-MAD relaxed them, and then, with every mass set to 25 u, melted the middle of the stack at 5000 K, held it at 3200 K for 4.5 ps, cooled it to 1400 K in 9 ps and then to 100 K, and relaxed it. r²SCAN at 500 eV (PAW, Γ point, dipole correction) then relaxed it for up to 12 steps, towards 0.12 eV/Å. Atoms tagged 0 stayed where the potentials put them, and those tagged 2 moved as one body. The undoped stacks' and crystalline oxides' values were calculated beforehand in the DFT code, with the same PAW files. A threshold shift is the vacuum step of a blank, which is the same stack with a layer of HfO₂, less this stack's. The blank's layer has as many cations as this one. What HSE06 adds to the blank is taken from a blank with eight. No cell was tested for whether bonds still join the silica to the hafnia.", "check_against_measurements": "At this dose the method failed its check. With La, Al and Y, mean shifts from the blank were 0.37 V off, where predicting no shift gives 0.29, though the three came out in the measured order. From the stack with no layer, which wasn't the check's zero, they were 0.20 V off. The measured values were interpolated or scaled from other doses, and the other elements and quantities are unchecked at this one. Measured with La alone, in other stacks: −55 mV for each 10¹⁴/cm² (Suarez-Segovia et al., IEEE Electron Device Letters), and −0.35 V from a cap of unknown dose (Sato et al., VLSI Symposium 2008). No measured shift was compared for Nb.", "limits": "There is no silicon channel, gate metal or fixed charge, and the layer was put at the interface by hand. The potentials have no explicit long-range electrostatics. PET-MAD's energies favour large dipoles more than r²SCAN's do, so it probably exaggerates differences between layers. The slab's free faces can set its gap. The melt's height is fixed by an assumed volume for each oxide, which the added thickness mostly repeats.", "note": "This is one small glass. Its step scatters from glass to glass by 0.6 to 1.2 V, depending on the layer, so only the mean of many is a prediction. A state's shares are as the DFT code divides it among the atoms, and another division would give other shares.", "zero_of_the_shifts": "The blank only adds HfO₂ to HfO₂, which should shift nothing, yet its vacuum step lies 0.41 ± 0.05 V from that of the stack with no layer, for an unknown cause. So the zero of these shifts is unsure by about that much, and those from the blank were mostly more negative than the measured ones.", "threshold_shift_of_all_cells_V": {"mean": -0.447, "standard_error": 0.075, "cells": 128, "mean_from_the_stack_with_no_layer": -0.037}, "r2SCAN": {"vacuum_step_hafnia_less_silica_eV": -0.726, "slab_gap_eV": 3.354, "highest_filled_state_shares": {"O": 0.96, "Si": 0.0, "Hf": 0.04, "La": 0.0, "Nb": 0.0}, "lowest_empty_state_shares": {"O": 0.33, "Si": 0.02, "Hf": 0.01, "La": 0.03, "Nb": 0.61}, "threshold_shift_V": -0.683, "largest_force_left_eV_per_angstrom": 0.416, "dopants": {"La": {"effective_coordination_number": 6.16, "oxygen_bond_angstrom": 2.453, "share_of_its_oxygens_on_Si": 0.23, "share_of_its_oxygens_on_Hf": 0.4}, "Nb": {"effective_coordination_number": 4.79, "oxygen_bond_angstrom": 1.931, "share_of_its_oxygens_on_Si": 0.26, "share_of_its_oxygens_on_Hf": 0.3}}, "Si_O_Si_bridges": 42, "oxygens_on_one_Si": 12, "O_O_bonds": 0}, "structure_from_the_learned_potentials": {"cell_angstrom": [10.5, 10.5, 31.0], "elements": "O O Si O O O O O O O Si O O O Si Si O O Si Si O O Si Si O O Si O Si Si O Si Si Si Si Si O Si Si O Si O Si O O O O O Si O O O O O O Si O O O O O O O Si O O Si O O O O O Hf O O Hf O O O O O Hf Hf Hf O Hf O O O O Hf O O O Hf O O Hf Hf O O O O O O O Hf O O O Hf Hf Hf O O O O O O O O Hf O O O Hf Hf Hf O Hf O Hf O O Hf O O O O Hf Hf Hf O O La O O O Nb O O Nb La O Nb O O O La O O Nb Nb O O O Nb O O O O O O La O La O O La O", "tags": "010111010010110100001001011111000111000000000101000011110111110111111000211212212211112222212211112211211212211121122121221121121222211211221221111111111111111111111111111111111111", "positions_angstrom": [[8.918, 8.432, 8.299], [4.372, 6.544, 9.744], [9.775, 1.052, 7.065], [7.972, 9.843, 9.959], [10.431, 8.107, 11.413], [5.677, 0.049, 10.938], [4.837, 8.443, 7.897], [8.754, 2.75, 12.994], [6.283, 1.078, 8.513], [0.777, 1.049, 6.478], [6.299, 5.539, 15.019], [5.702, 6.305, 5.468], [0.9, 10.378, 10.612], [6.17, 8.203, 9.927], [7.134, 6.383, 6.341], [3.164, 9.408, 17.256], [3.78, 4.45, 5.213], [2.109, 9.531, 5.353], [1.842, 8.138, 6.194], [5.511, 2.351, 7.867], [8.188, 6.764, 9.996], [2.535, 3.349, 7.167], [4.111, 5.93, 5.864], [8.492, 5.18, 10.204], [6.579, 3.515, 7.644], [0.677, 6.484, 13.251], [0.51, 1.25, 9.856], [4.394, 4.902, 11.61], [0.255, 9.656, 11.922], [7.802, 8.266, 9.501], [4.159, 5.885, 7.488], [8.142, 3.76, 7.366], [2.794, 3.078, 8.736], [9.018, 1.665, 11.781], [3.354, 5.551, 10.509], [0.486, 6.546, 11.647], [8.94, 2.442, 6.766], [2.239, 0.499, 6.051], [9.228, 8.556, 6.708], [8.087, 7.658, 5.939], [5.133, 6.892, 8.331], [8.111, 5.044, 6.341], [3.501, 2.99, 5.902], [4.367, 2.756, 8.936], [4.866, 2.257, 6.393], [10.285, 2.228, 10.941], [2.849, 6.98, 5.545], [7.182, 4.625, 11.091], [3.508, 9.333, 8.226], [3.264, 0.193, 7.332], [6.653, 6.576, 7.883], [2.259, 8.384, 7.763], [9.947, 5.4, 11.028], [2.081, 6.39, 11.159], [4.713, 0.426, 13.672], [4.962, 9.085, 10.766], [0.204, 7.961, 6.251], [2.596, 4.42, 9.634], [7.696, 1.698, 10.841], [6.271, 5.583, 13.373], [4.44, 8.385, 12.096], [4.11, 8.084, 17.442], [8.663, 4.085, 8.877], [6.886, 0.563, 10.001], [3.666, 9.496, 9.815], [9.468, 0.174, 12.317], [5.905, 4.554, 12.157], [1.84, 1.931, 9.299], [5.299, 5.757, 18.463], [9.102, 10.183, 6.456], [2.8, 1.732, 5.12], [9.939, 0.973, 8.685], [10.362, 7.885, 25.453], [3.365, 10.275, 20.351], [5.031, 2.437, 21.93], [6.861, 2.637, 25.456], [1.699, 2.454, 21.88], [1.614, 3.93, 25.827], [3.361, 1.162, 24.066], [5.161, 7.768, 22.03], [10.36, 9.137, 23.87], [3.361, 2.636, 25.454], [5.047, 0.961, 20.52], [10.319, 8.934, 21.758], [3.433, 7.449, 20.273], [8.615, 6.212, 20.432], [8.612, 1.492, 25.88], [3.361, 6.413, 24.068], [6.862, 6.412, 24.067], [8.61, 9.18, 25.828], [8.612, 5.3, 24.355], [8.613, 10.201, 22.143], [10.362, 6.414, 24.064], [1.61, 1.49, 25.878], [1.66, 0.973, 20.486], [1.923, 6.224, 18.408], [0.121, 10.16, 20.095], [10.374, 3.579, 21.682], [3.362, 7.886, 25.455], [5.111, 1.49, 25.879], [1.59, 5.008, 22.196], [1.584, 7.779, 21.952], [10.361, 1.163, 24.067], [9.667, 4.351, 15.457], [8.923, 9.086, 14.755], [5.112, 6.74, 25.88], [5.064, 6.236, 20.564], [6.86, 9.136, 23.871], [10.36, 3.887, 23.873], [8.201, 5.681, 18.428], [6.9, 8.903, 21.706], [6.903, 3.461, 21.813], [6.863, 7.885, 25.454], [6.799, 7.384, 20.169], [10.469, 7.496, 20.011], [5.107, 3.931, 25.828], [8.608, 3.932, 25.83], [10.402, 4.959, 20.167], [6.862, 1.163, 24.068], [5.1, 4.991, 22.237], [8.614, 6.74, 25.88], [5.111, 0.05, 24.355], [8.648, 2.477, 21.625], [1.56, 10.323, 22.215], [3.361, 3.886, 23.87], [3.365, 3.661, 21.809], [6.837, 4.036, 18.472], [1.61, 0.05, 24.352], [3.355, 4.933, 20.324], [5.111, 5.3, 24.355], [5.111, 9.18, 25.828], [8.61, 0.051, 24.355], [6.861, 3.885, 23.872], [0.195, 2.349, 19.844], [3.393, 8.841, 21.795], [1.609, 9.181, 25.826], [6.553, 2.408, 19.908], [9.871, 10.327, 17.142], [3.362, 9.135, 23.87], [10.362, 2.636, 25.456], [1.721, 6.301, 20.496], [1.61, 5.3, 24.355], [1.61, 6.74, 25.88], [8.671, 4.985, 22.163], [9.704, 6.813, 15.0], [2.316, 6.603, 15.715], [5.354, 2.919, 17.585], [7.077, 9.869, 16.839], [10.375, 8.715, 18.36], [3.78, 2.209, 15.432], [2.716, 9.485, 15.656], [8.463, 10.436, 15.842], [1.558, 0.88, 15.237], [10.182, 7.418, 17.105], [3.578, 2.383, 17.602], [6.876, 4.849, 20.384], [8.654, 7.705, 21.848], [4.88, 5.848, 15.688], [2.913, 7.959, 13.731], [3.869, 0.364, 17.565], [1.246, 9.627, 13.208], [8.541, 3.039, 14.846], [5.32, 1.88, 14.354], [5.693, 3.081, 12.877], [1.771, 9.308, 18.102], [7.404, 6.586, 15.568], [3.332, 6.123, 17.143], [9.669, 1.613, 15.324], [7.139, 1.411, 15.012], [6.544, 10.192, 20.132], [3.0, 4.194, 17.318], [8.462, 2.927, 17.935], [5.119, 10.303, 22.239], [0.138, 3.886, 17.954], [3.368, 2.186, 19.629], [8.554, 0.97, 19.602], [1.606, 2.045, 17.163], [6.868, 3.997, 15.354], [6.729, 7.673, 17.752], [8.605, 8.928, 18.896]]}, "structure_after_r2SCAN": {"cell_angstrom": [10.5, 10.5, 31.0], "elements": "O O Si O O O O O O O Si O O O Si Si O O Si Si O O Si Si O O Si O Si Si O Si Si Si Si Si O Si Si O Si O Si O O O O O Si O O O O O O Si O O O O O O O Si O O Si O O O O O Hf O O Hf O O O O O Hf Hf Hf O Hf O O O O Hf O O O Hf O O Hf Hf O O O O O O O Hf O O O Hf Hf Hf O O O O O O O O Hf O O O Hf Hf Hf O Hf O Hf O O Hf O O O O Hf Hf Hf O O La O O O Nb O O Nb La O Nb O O O La O O Nb Nb O O O Nb O O O O O O La O La O O La O", "tags": "010111010010110100001001011111000111000000000101000011110111110111111000211212212211112222212211112211211212211121122121221121121222211211221221111111111111111111111111111111111111", "positions_angstrom": [[8.918, 8.432, 8.299], [4.387, 6.508, 9.737], [9.775, 1.052, 7.065], [7.972, 9.812, 9.96], [10.434, 8.025, 11.242], [5.674, 0.022, 10.885], [4.837, 8.443, 7.897], [8.808, 2.626, 13.065], [6.283, 1.078, 8.513], [0.777, 1.049, 6.478], [6.301, 5.326, 14.876], [5.702, 6.305, 5.468], [0.925, 10.318, 10.502], [6.17, 8.173, 9.881], [7.134, 6.383, 6.341], [3.366, 9.054, 16.925], [3.78, 4.45, 5.213], [2.109, 9.531, 5.353], [1.842, 8.138, 6.194], [5.511, 2.351, 7.867], [8.19, 6.744, 10.003], [2.535, 3.349, 7.167], [4.111, 5.93, 5.864], [8.49, 5.155, 10.168], [6.579, 3.515, 7.644], [0.604, 6.421, 13.15], [0.52, 1.233, 9.846], [4.438, 4.841, 11.594], [0.264, 9.556, 11.777], [7.806, 8.245, 9.502], [4.159, 5.885, 7.488], [8.142, 3.76, 7.366], [2.794, 3.078, 8.736], [9.046, 1.612, 11.824], [3.396, 5.505, 10.504], [0.481, 6.488, 11.549], [8.94, 2.442, 6.766], [2.239, 0.499, 6.051], [9.228, 8.556, 6.708], [8.087, 7.658, 5.939], [5.133, 6.892, 8.331], [8.111, 5.044, 6.341], [3.501, 2.99, 5.902], [4.367, 2.756, 8.936], [4.866, 2.257, 6.393], [10.33, 2.169, 10.978], [2.849, 6.98, 5.545], [7.182, 4.539, 10.977], [3.508, 9.333, 8.226], [3.264, 0.193, 7.332], [6.653, 6.576, 7.883], [2.259, 8.384, 7.763], [9.963, 5.334, 10.946], [2.119, 6.345, 11.162], [5.129, 0.206, 13.458], [4.976, 9.056, 10.738], [0.204, 7.961, 6.251], [2.59, 4.414, 9.628], [7.734, 1.653, 10.852], [6.486, 5.451, 13.248], [4.486, 8.288, 12.036], [4.267, 7.682, 17.078], [8.663, 4.085, 8.877], [6.907, 0.551, 9.997], [3.657, 9.469, 9.814], [9.508, 0.063, 12.238], [5.964, 4.426, 12.085], [1.845, 1.928, 9.289], [5.473, 5.293, 17.941], [9.102, 10.183, 6.456], [2.8, 1.732, 5.12], [9.939, 0.973, 8.685], [10.559, 7.259, 24.93], [3.558, 9.754, 19.877], [5.265, 1.833, 21.401], [7.058, 2.011, 24.932], [1.877, 1.856, 21.394], [1.812, 3.304, 25.304], [3.559, 0.536, 23.542], [5.338, 7.166, 21.552], [10.557, 8.51, 23.346], [3.559, 2.01, 24.93], [5.254, 0.397, 19.96], [10.505, 8.37, 21.245], [3.633, 6.903, 19.758], [8.811, 5.64, 19.926], [8.809, 0.865, 25.356], [3.559, 5.787, 23.544], [7.06, 5.786, 23.544], [8.807, 8.554, 25.304], [8.809, 4.674, 23.831], [8.779, 9.61, 21.622], [10.56, 5.788, 23.54], [1.808, 0.863, 25.354], [1.836, 0.421, 19.968], [1.97, 5.672, 18.0], [0.274, 9.654, 19.631], [10.557, 2.976, 21.17], [3.559, 7.26, 24.931], [5.308, 0.864, 25.356], [1.8, 4.396, 21.696], [1.789, 7.211, 21.493], [10.558, 0.537, 23.543], [10.071, 4.034, 15.297], [8.855, 8.699, 14.477], [5.309, 6.114, 25.356], [5.26, 5.661, 20.114], [7.058, 8.509, 23.347], [10.558, 3.261, 23.35], [8.499, 5.095, 17.939], [7.097, 8.323, 21.223], [7.094, 2.886, 21.249], [7.06, 7.259, 24.931], [6.995, 6.815, 19.732], [10.691, 6.985, 19.529], [5.304, 3.304, 25.304], [8.805, 3.306, 25.306], [10.616, 4.447, 19.736], [7.059, 0.537, 23.544], [5.31, 4.371, 21.717], [8.811, 6.113, 25.356], [5.309, -0.577, 23.831], [8.825, 1.887, 21.085], [1.755, 9.736, 21.689], [3.558, 3.26, 23.346], [3.566, 3.037, 21.264], [6.99, 3.662, 17.845], [1.807, -0.576, 23.829], [3.554, 4.4, 19.841], [5.308, 4.674, 23.832], [5.308, 8.554, 25.304], [8.807, -0.575, 23.831], [7.058, 3.259, 23.348], [0.379, 1.85, 19.347], [3.591, 8.286, 21.279], [1.807, 8.554, 25.302], [6.762, 1.858, 19.297], [10.1, 9.873, 16.781], [3.559, 8.508, 23.347], [10.559, 2.01, 24.932], [1.905, 5.751, 20.083], [1.808, 4.674, 23.832], [1.807, 6.114, 25.356], [8.824, 4.381, 21.631], [9.394, 6.363, 14.709], [2.506, 6.279, 15.476], [5.555, 2.462, 16.943], [7.389, 9.835, 16.784], [10.618, 8.234, 17.891], [3.792, 1.794, 15.118], [2.924, 9.204, 15.349], [8.657, 10.147, 15.513], [1.725, 0.59, 14.774], [10.453, 7.047, 16.539], [3.761, 1.952, 17.206], [7.032, 4.304, 19.822], [8.864, 7.115, 21.355], [4.768, 5.203, 15.283], [2.871, 7.623, 13.513], [4.197, -0.092, 17.322], [1.32, 9.46, 13.0], [8.771, 2.739, 15.054], [5.521, 1.665, 14.236], [5.754, 2.976, 12.814], [1.994, 8.901, 17.791], [7.11, 6.583, 15.482], [3.515, 5.716, 16.841], [9.923, 1.203, 15.003], [7.324, 1.174, 14.836], [6.688, 9.536, 19.563], [3.104, 3.731, 17.018], [8.593, 2.435, 17.042], [5.347, 9.707, 21.699], [0.578, 3.556, 17.542], [3.59, 1.731, 19.256], [8.724, 0.391, 19.035], [1.85, 1.491, 16.904], [7.18, 3.985, 15.349], [6.734, 7.682, 17.562], [8.839, 8.381, 18.482]]}, "run_times": ["melt and quench of 2 cells with the learned potential PET-MAD, 64 runs (180 atoms): 2,250 to 5,180 s each on 4 vCPUs (AMD EPYC, Intel Xeon).", "r²SCAN relaxation, 128 runs (180 atoms): 137 to 967 s each on 16 vCPUs (AMD EPYC, Intel Xeon).", "HSE06 single point, 4 runs (180 atoms): 591 to 1,078 s each on 16 vCPUs (AMD EPYC, Intel Xeon)."]}